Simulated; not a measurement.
{"subject": "Diffusion of one Cl adatom on bare WC(0001), ending in W", "series": ["Adatoms on bare WC(0001), ending in W, in which the adatom changes", "Cl adatoms on bare faces of compounds and semiconductors, in which the substrate changes"], "substrate": "The cell has W₄₈C₃₆ and one adatom, in 10.07 × 10.07 Å at 120°, and is 24.0 Å high. The slab was cut from the bulk crystal, with 7 atomic layers, and W outermost on both sides. The lowest 3 are held at the bulk's places. Its lattice constants are r²SCAN+rVV10's. The clean slab was relaxed in each semilocal method, also from one random shake, which found nothing lower by over 0.02 eV.", "method": {"r²SCAN+rVV10": "Plane-wave PAW in the DFT code, with a cutoff of 450 eV (the middle of a smooth one), 3 × 3 k-points centred on Γ, Gaussian smearing of 0.15 eV extrapolated to zero, and a dipole correction. Sites and saddles were run without spin, unless a test of each found a lower magnetic state. Each site and saddle is converged to 0.03 eV/Å on DFT's own forces, and each saddle's DFT curvature along its path is negative or nearly zero, unless a doubt says otherwise. Forces had an SCF tolerance of 1e-6 eV an atom, which is looser than the default. Each energy had the default, and the program's search for lower electronic states.", "rev-vdW-DF2": "Converged in the same way in the same cell, with a cutoff of 420 eV. Its points began at r²SCAN+rVV10's, and it had no search of its own for other sites or paths.", "RPBE": "Converged in the same way in the same cell, with a cutoff of 420 eV. Its points began at r²SCAN+rVV10's, and it had no search of its own for other sites or paths.", "search": "The learned potential PET-MAD-S v1.6.0, corrected to this case's 17 r²SCAN+rVV10 points, proposed the structures. From 6 unlike places it found 2 sites and traced 2 paths between sites. Exchange with the surface's atoms isn't covered. Every energy here is DFT's, but which sites a saddle joins, and the stability of each point in other directions, rest on that corrected potential.", "left_out": "The energies have no zero-point or thermal part, and no spin–orbit coupling. The cell is neutral, and the surface has no defects but those named."}, "known_errors": ["Against 87 measured barriers on flat faces, mostly of metals, r²SCAN+rVV10's median error is 26% (0.08 eV), more often too high than too low, which misses our mark of 20%. Between cases that share an adatom or a substrate and differ by over 0.1 eV, it has the right order in 169 of 186 pairs, with a mean error of 47% of the mean difference. The measurements have errors too, and those of different laboratories sometimes differ severalfold. Only 9 of them aren't on metals (Ge(001), Si(001), TiO2(110), graphene), and there the median error is 31% (0.09 eV), or 26% in PBEsol.", "Against 26 measured adsorption energies of metal atoms, nearly all on metals, r²SCAN+rVV10's median error is 26% (0.53 eV; always guessing the measured median gives 15%), and it binds too strongly in 21. That misses our mark of 10%.", "A harder search from other starts, begun on another potential, was made for 19 random cases of this sort (4 slower ones, on the less symmetric faces above all, had not ended, and may do worse). It changed 1 of 18 barriers by over 0.03 eV (+0.12 eV), and 3 more had a value in only one of the searches. Rearranged structures are only met by chance, and it met one over 0.1 eV below the usual search's lowest in 4 of those cases. In one its lowest site was 0.1 eV (3%) lower.", "Thicker or wider slabs of this sort weren't tried with an adatom."], "meanings": "An adsorption energy is from the clean slab and the free atom, and is negative where the atom binds. A barrier for hopping is the highest saddle on the lowest route that was found from the adatom's lowest site to a copy of it, less that site's energy. A structure counts as rearranged, and not as a site, if an atom of the slab has left its place, or if the adatom lies over 2 Å below where it would touch the slab from above (by covalent radii).", "energies_eV": {"barrier for hopping, in the easiest direction": {"r²SCAN+rVV10": 0.774, "rev-vdW-DF2": 0.632, "RPBE": 0.553}, "adsorption energy": {"r²SCAN+rVV10": -4.815, "rev-vdW-DF2": -4.6, "RPBE": -3.934}}, "agreement_between_methods": ["The barrier for hopping spans 0.221 eV among these 3 methods, or 34% of their mean size.", "The adsorption energy spans 0.881 eV among these 3 methods, or 20% of their mean size.", "They agree on the sign of each energy that more than one of them gives."], "rates_per_second": {"about": "At 25, 100, 250 and 400 °C, for crossing one copy of that saddle from the site that its barrier counts from, by transition-state theory with no tunnelling or recrossing. Every method takes r²SCAN+rVV10's prefactors, which treat the adatom alone, on a held slab, as a quantum harmonic oscillator. The prefactors haven't been checked against measurements, and an error of 0.1 eV in a barrier changes a rate 49-fold at 25 °C and 5.6-fold at 400 °C.", "hopping, in the easiest direction": {"prefactor": "7.9e12, 7.7e12, 7.6e12, 7.5e12 (from vibrations of 6.2, 6.2 and 8.5 THz at the site, and 5.4 and 8.1 THz across the saddle)", "r²SCAN+rVV10": "6.5e-1, 2.7e2, 2.6e5, 1.2e7", "rev-vdW-DF2": "1.6e2, 2.2e4, 6.2e6, 1.4e8", "RPBE": "3.5e3, 2.6e5, 3.6e7, 5.4e8", "fastest_over_slowest": "5.4e3, 9.7e2, 1.3e2, 45"}}, "routes_in_r²SCAN+rVV10": {"barrier for hopping, in the easiest direction": "Routes of this height span the whole plane. On the corrected potential one of them has 2 moves, of 1.7 and 1.7 Å, and advances by (-2.5, -1.4) Å."}, "sites_and_saddles_in_r²SCAN+rVV10": {"lowest site": {"nearest_neighbours_A": "3 W at 2.49", "height_over_the_clean_slab's_outermost_atom_A": 1.8, "most_displaced_atom_of_the_slab": "W, by 0.06 Å", "adatom's_Bader_charge_e": -0.63, "adatom's_Hirshfeld_moment_muB": 0.0, "change_in_the_work_function_eV": -0.34, "atoms_around_the_adatom_A": "Cl 0.00 0.00 0.00; W -1.74 0.00 -1.78; W 0.87 -1.51 -1.78; W 0.87 1.51 -1.78; C 0.00 0.00 -3.11; W -1.69 -2.93 -1.80; W -1.69 2.93 -1.80; W 3.38 0.00 -1.80"}, "saddle of the hop": {"energy_over_the_lowest_site_eV": 0.774, "nearest_neighbours_A": "2 W at 2.50", "height_over_the_clean_slab's_outermost_atom_A": 2.02, "most_displaced_atom_of_the_slab": "W, by 0.06 Å", "adatom's_Bader_charge_e": -0.63, "adatom's_Hirshfeld_moment_muB": 0.0, "change_in_the_work_function_eV": -0.27, "adatom's_rough_share_of_the_motion_along_the_path": 0.94, "atoms_around_the_adatom_A": "Cl 0.00 0.00 0.00; W 1.36 0.66 -1.99; W -1.25 -0.84 -1.99; W -1.20 2.07 -2.02; W 1.35 -2.34 -2.01; C 0.49 -0.84 -3.34; C 0.49 2.07 -3.37; C -2.04 0.61 -3.37"}, "other site 1": {"energy_over_the_lowest_site_eV": 0.354, "nearest_neighbours_A": "3 W at 2.54", "height_over_the_clean_slab's_outermost_atom_A": 1.91, "most_displaced_atom_of_the_slab": "W, by 0.05 Å", "adatom's_Bader_charge_e": -0.67, "adatom's_Hirshfeld_moment_muB": 0.0, "change_in_the_work_function_eV": -0.24, "atoms_around_the_adatom_A": "Cl 0.00 0.00 0.00; W 1.70 0.00 -1.89; W -0.85 1.47 -1.89; W -0.85 -1.47 -1.89; C -1.68 0.00 -3.25; C 0.84 -1.46 -3.25; C 0.84 1.46 -3.25; W 1.70 2.95 -1.91; W -3.41 0.00 -1.91; W 1.70 -2.95 -1.91"}}, "clean_surface": {"work_function_eV": {"r²SCAN+rVV10": 5.18, "rev-vdW-DF2": 5.11, "RPBE": 4.81}, "top_layer's_d_band_centre_from_the_Fermi_level_eV": {"r²SCAN+rVV10": {"W": 0.45}}}, "free_atom": {"moment_muB": {"r²SCAN+rVV10": 1.0, "rev-vdW-DF2": 1.0, "RPBE": 1.0}}, "run_times": ["r²SCAN+rVV10 relaxation of a clean slab (84 atoms): 477 s on 16 vCPUs (Intel Xeon).", "search for sites and paths on the learned potential PET-MAD-S v1.6.0 (85 atoms): 85 s on 8 vCPUs (Intel Xeon).", "r²SCAN+rVV10 single points that steer the search in the DFT code, 2 runs (85 atoms): 10 to 15 s each on one H100.", "search for sites and paths on the learned potential PET-MAD-S v1.6.0, corrected to the DFT points so far, 3 runs (85 atoms): 101 to 184 s each on 8 vCPUs (Intel Xeon).", "r²SCAN+rVV10 points that settle a minimum, and its search for lower states, in the DFT code, 2 runs (85 atoms): 41 to 44 s each on one H100.", "r²SCAN+rVV10 points that settle a saddle, and its search for lower states, in the DFT code (85 atoms): 56 s on one H100.", "r²SCAN+rVV10 single point of a clean slab, with the search for lower states, in the DFT code (84 atoms): 567 s on 16 vCPUs (AMD EPYC).", "r²SCAN+rVV10 states of a free atom in the DFT code (1 atoms): 175 s on 8 vCPUs (AMD EPYC).", "r²SCAN+rVV10 single points for the adatom's vibrations in the DFT code, 2 runs (85 atoms): 30 to 31 s each on one H100.", "rev-vdW-DF2 relaxation of a clean slab, 2 runs (84 atoms): 36 to 369 s each on 16 vCPUs (AMD EPYC).", "rev-vdW-DF2 single point of a clean slab, with the search for lower states, in the DFT code (84 atoms): 295 s on 16 vCPUs (AMD EPYC).", "rev-vdW-DF2 states of a free atom in the DFT code (1 atoms): 169 s on 8 vCPUs (AMD EPYC 9755).", "rev-vdW-DF2 points that settle a minimum, and its search for lower states, in the DFT code (85 atoms): 28 s on one H100.", "rev-vdW-DF2 points that settle a saddle, and its search for lower states, in the DFT code (85 atoms): 34 s on one H100.", "RPBE relaxation of a clean slab, 2 runs (84 atoms): 22 to 275 s each on 16 vCPUs (AMD EPYC).", "RPBE single point of a clean slab, with the search for lower states, in the DFT code (84 atoms): 259 s on 16 vCPUs (AMD EPYC).", "RPBE states of a free atom in the DFT code (1 atoms): 31 s on 8 vCPUs (AMD EPYC).", "RPBE points that settle a minimum, and its search for lower states, in the DFT code (85 atoms): 32 s on one H100.", "RPBE points that settle a saddle, and its search for lower states, in the DFT code (85 atoms): 38 s on one H100."]}